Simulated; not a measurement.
{"title": "Co-reactant's ligand exchange, on β-Si₃N₄(0001) with 6.0 NH₂ and 6.0 NH per nm²: first Hf(NEtMe)₄ binds at N–H and loses NEtMe as HNEtMe; and in this step NH₃ replaces the grafted group's NEtMe with NH₂, releasing HNEtMe", "sort": "co-reactant's ligand exchange", "process": "Steps of this sort occur in a co-reactant's half-cycle of atomic layer deposition. These molecules and this surface are one of many combinations that were calculated for comparison, and need not be a working process.", "equation": "N–Hf(NEtMe)₃* + NH₃ → N–Hf(NH₂)(NEtMe)₂* + HNEtMe", "notation": "A star marks what is bound to the surface. The atoms before a grafted atom count the surface's hydrogens that its ligands have taken, and it may be bonded to more. NEtMe is ethylmethylamido.", "surface": "β-Si₃N₄(0001) with 6.0 NH₂ and 6.0 NH per nm², carrying the product of N–H* + Hf(NEtMe)₄ → N–Hf(NEtMe)₃* + HNEtMe. Its Hf atom is bonded to one NH and one NH₂ of the face's own", "molecules": ["Hf(NEtMe)₄, tetrakis(ethylmethylamido)hafnium (TEMAH)", "NH₃, ammonia", "HNEtMe, ethylmethylamine"], "series": [{"series": "on several surfaces: first Hf(NEtMe)₄ binds at X–H and loses NEtMe as HNEtMe; and in this step NH₃ replaces the grafted group's NEtMe with NH₂, releasing HNEtMe", "what_changes": "the surface", "here": "β-Si₃N₄(0001) with 6.0 NH₂ and 6.0 NH per nm²"}, {"series": "on β-Si₃N₄(0001) with 6.0 NH₂ and 6.0 NH per nm²: first M(NEtMe)₄ binds at N–H and loses NEtMe as HNEtMe; and in this step NH₃ replaces the grafted group's NEtMe with NH₂, releasing HNEtMe", "what_changes": "the central atom M", "here": "Hf"}, {"series": "on β-Si₃N₄(0001) with 6.0 NH₂ and 6.0 NH per nm²: first HfL₄ binds at N–H and loses L as HL; and in this step NH₃ replaces the grafted group's L with NH₂, releasing HL", "what_changes": "the ligand L", "here": "NEtMe"}, {"series": "on β-Si₃N₄(0001) with 6.0 NH₂ and 6.0 NH per nm²: first Hf(NEtMe)₄ binds at N–H and loses NEtMe as HNEtMe; and in this step HY replaces the grafted group's NEtMe with Y, releasing HNEtMe", "what_changes": "the molecule HY", "here": "NH₃"}, {"series": "on β-Si₃N₄(0001) with 6.0 NH₂ and 6.0 NH per nm²: first Hf(NEtMe)₄ binds at N–H and loses NEtMe as HNEtMe; and in this step NH₃ replaces the grafted group's NEtMe with NH₂, releasing HNEtMe, with or without a helper, whose own adsorption counts in energies from the gas", "what_changes": "the helping molecule", "here": "none"}, {"series": "on β-Si₃N₄(0001) with 6.0 NH₂ and 6.0 NH per nm²: NH₃ replaces one NEtMe of grafted Hf(NEtMe)₄ after another", "what_changes": "the number of ligands already replaced", "here": 0}], "method": {"slab": "The slab was cut from the bulk crystal, with five atomic planes. Its lowest layers are held at the bulk's places, and their cut bonds are capped with H. Its top was annealed with the learned potential PET-MAD-S 1.6, and r²SCAN+rVV10 then chose among several forms. The cell has r²SCAN+rVV10's own lattice constants. The crystal's own narrow channels run straight through the slab, to its held back. For this record DFT relaxed all but the 60 held atoms of the slab's 195 (HfSi₄₅C₉H₆₈N₇₂), in a periodic cell of 13.16 by 13.16 Å at 120° (1.50 nm²) that is 27.5 Å high.", "dft": "Plane-wave PAW DFT in our DFT code, with a cutoff of 510 eV (around which the plane waves fade out), the Γ point alone, Gaussian smearing of 0.01 eV and a dipole correction. Each gas is one molecule in a box, at the same cutoff. Structures were converged on r²SCAN+rVV10's own forces, to 0.03 eV/Å unless a doubt says otherwise, by our optimiser, in which a learned potential only chooses the next point. Each energy is then a single point with a search for lower electronic states, magnetic ones included. The values in HSE06-D3(BJ), rev-vdW-DF2, RPBE and ωB97M-V are such single points on r²SCAN+rVV10's structures, and not those methods' own minima or saddles. RPBE has no dispersion term, so can put a state that dispersion binds, as it does a large adsorbed molecule, far too high.", "search": "Paths were searched with the potential PET-MAD (PET-MAD-S 1.6, learned from r²SCAN without spin), with D3(BJ) added. From 10 choices of reacting atoms it relaxed 224 poses with the bonds half made, tried to climb from 32 of them to saddles, and drove the bonds from 20 other starts, and found 41 paths, repeats included. The choices were of these sorts: at the grafted Hf, with the molecule's hydrogen going straight to the NEtMe; at the grafted Hf, with the molecule's proton passed on by an NH bonded to one Hf and one Si; at the grafted Hf, with the molecule's proton passed on by an NH₂ bonded to one Si; at the grafted Hf, with the molecule's proton passed on by an NH bonded to two Si; at the grafted Hf, with the molecule's proton passed on by an NH₂ bonded to one Hf and one Si. A second learned potential made 177 further searches for saddles and relaxed 200 poses of the adsorbed gas. The path that is given began as the second potential's proposal. 8 of the lowest paths were then tried in DFT. The record gives one that runs downhill from the gas if there is one, and otherwise the lowest, preferring those without side reactions. Each saddle has a negative curvature in DFT, and was followed down on both sides. A lower path, or another reaction altogether, may exist. Any barrier between the gas and the path's start wasn't searched for in DFT.", "zero_point_terms": "They are harmonic, from the vibrations of 20 atoms at and around the reacting bonds, with all the others held. Each is for r²SCAN+rVV10's own states, and needn't suit a method whose value is between others. None is given for a value whose free molecule isn't wholly among those atoms.", "warnings": "The optimiser's points go through the program's interface for dynamics, which can warn of a trajectory's energy whenever the search jumps to an unrelated structure. A real change of electronic state at a given structure shows against its single point, and is then listed as a doubt."}, "known_errors": ["This sort of step missed our check against measurements. Against 4 measured apparent activation energies, of silanes with silica's OH and of water with Al–CH₃, with zero-point terms added, r²SCAN+rVV10 was off by 0.27 eV on average (31% of their mean size), and too low in 2. On the same structures the error was 0.26 eV (30%) in HSE06-D3(BJ), 0.28 eV (33%) in rev-vdW-DF2, 0.48 eV (56%) in RPBE. Of 5 differences over 0.3 eV between those cases, r²SCAN+rVV10 had the right sign in 3, and was off by 0.45 eV (55%) on average. One reference was measured in supercritical CO₂, and one is our slope through two measured rates. No barrier of a metal precursor, or on a nitride, was checked. As a rough test of energies, one molecule's ligand exchanges in r²SCAN+rVV10 released this share of a whole cycle's measured heat, which includes the film's condensation: 72% for Al₂O₃.", "In 97 random steps of this kind, searched with one potential, a second search with twice the tries found a path more than 0.1 eV lower, or one with no barrier, in 16, where barriers averaged 0.9 eV. Three slower ones hadn't ended, and neither search can find a mechanism that wasn't among its routes.", "On our structures, mostly of non-metals, VASP's single points repeated 133 of r²SCAN+rVV10's barriers to 0.008 eV on average (1% of their mean size), and 159 reaction energies to 0.012 eV (1%). A finer k-mesh moved such values by under 0.01 eV on average (under 1%), and by 0.17 eV at most.", "Energies are electronic ones, extrapolated to no smearing, with no zero-point, thermal or entropy terms and no spin–orbit coupling. They hold for this slab and coverage, and the slab's size wasn't varied for this case."], "reacting_bonds": {"site_and_mechanism": "at the grafted Hf, with the molecule's hydrogen going straight to the NEtMe", "bonds_to_form": ["H197–N186", "Hf159–N196"], "bonds_to_break": ["N196–H197"], "bonds_free_to_break_or_stay": ["Hf159–N186"]}, "outcome": "One saddle was found on the path.", "values": [{"quantity": "barrier", "definition": "The energy of the saddle less that of the adsorbed complex. The path itself starts 0.27 eV above the latter, and no barrier between those two was calculated.", "eV": {"r²SCAN+rVV10": 0.97, "HSE06-D3(BJ)": 1.02, "rev-vdW-DF2": 0.95, "RPBE": 1.17, "ωB97M-V": 1.03}, "agreement": "The slab's 4 methods with dispersion span 0.08 eV, or 8% of r²SCAN+rVV10's value.", "zero_point_term_to_add_eV": {"r²SCAN+rVV10": -0.16}}, {"quantity": "saddle's energy from the gas", "definition": "The energy of the saddle less that of the reactants apart. It's negative where the saddle lies below the gas's level.", "eV": {"r²SCAN+rVV10": 0.26, "HSE06-D3(BJ)": 0.31, "rev-vdW-DF2": 0.32, "RPBE": 0.76, "ωB97M-V": 0.41}, "agreement": "The slab's 4 methods with dispersion agree on the sign, and span 0.15 eV, or 58% of r²SCAN+rVV10's value. RPBE, without dispersion, has the same sign as r²SCAN+rVV10.", "zero_point_term_to_add_eV": {"r²SCAN+rVV10": -0.06}}, {"quantity": "reverse barrier", "definition": "The energy of the saddle less that of the path's end.", "eV": {"r²SCAN+rVV10": 0.3, "HSE06-D3(BJ)": 0.31, "rev-vdW-DF2": 0.26, "RPBE": 0.25, "ωB97M-V": 0.43}, "agreement": "The slab's 4 methods with dispersion span 0.17 eV, or 57% of r²SCAN+rVV10's value.", "zero_point_term_to_add_eV": {"r²SCAN+rVV10": -0.14}}, {"quantity": "adsorption energy", "definition": "The energy of the adsorbed complex less that of the reactants apart. It's negative where the gas binds. The value includes a change of the surface's own, in which N142–Hf159 parted. Only places near the reacting sites were searched.", "eV": {"r²SCAN+rVV10": -0.7, "HSE06-D3(BJ)": -0.71, "rev-vdW-DF2": -0.64, "RPBE": -0.41, "ωB97M-V": -0.62}, "agreement": "The slab's 4 methods with dispersion agree on the sign, and span 0.09 eV, or 13% of r²SCAN+rVV10's value. RPBE, without dispersion, has the same sign as r²SCAN+rVV10.", "zero_point_term_to_add_eV": {"r²SCAN+rVV10": 0.1}}, {"quantity": "reaction energy", "definition": "The energy of the products apart less that of the reactants apart. It's negative where the step releases energy. The surface after was relaxed from this path's end, and may not be in its lowest form.", "eV": {"r²SCAN+rVV10": 0.11, "HSE06-D3(BJ)": 0.03, "rev-vdW-DF2": 0.06, "RPBE": -0.67, "ωB97M-V": 0.19}, "agreement": "The slab's 4 methods with dispersion agree on the sign, and span 0.16 eV, or 145% of r²SCAN+rVV10's value. RPBE, without dispersion, has the opposite sign to r²SCAN+rVV10."}, {"quantity": "reaction energy to the lowest product found", "definition": "The same equation's energy, to the lowest product of a separate search over sites and conformers, which a learned potential proposed and DFT relaxed. No path to that product was calculated. This case's series take this value. Its route or site, before it relaxed: at the grafted Hf, with the molecule's hydrogen going straight to the NEtMe. In it Hf159 is bonded to N162, N174, N196, N134 and N142; N196 is bonded to H199, H198 and Hf159. It's the lower of the two in r²SCAN+rVV10, but in RPBE the product of the plain reaction energy lies lower.", "eV": {"r²SCAN+rVV10": -0.13, "HSE06-D3(BJ)": -0.13, "rev-vdW-DF2": -0.13, "RPBE": -0.57, "ωB97M-V": -0.1}, "agreement": "The slab's 4 methods with dispersion agree on the sign, and span 0.03 eV, or 23% of r²SCAN+rVV10's value. RPBE, without dispersion, has the same sign as r²SCAN+rVV10."}, {"quantity": "reaction energy before anything leaves", "definition": "The energy of the path's end less that of the reactants apart.", "eV": {"r²SCAN+rVV10": -0.03, "HSE06-D3(BJ)": 0.0, "rev-vdW-DF2": 0.05, "RPBE": 0.52, "ωB97M-V": -0.02}, "agreement": "The slab's 4 methods with dispersion lie on both sides of zero, and span 0.08 eV.", "zero_point_term_to_add_eV": {"r²SCAN+rVV10": 0.08}}, {"quantity": "desorption energy of what leaves", "definition": "The energy of the products apart less that of the path's end. It includes the surface's relaxation afterwards, and no barrier to it was searched for.", "eV": {"r²SCAN+rVV10": 0.14, "HSE06-D3(BJ)": 0.03, "rev-vdW-DF2": 0.0, "RPBE": -1.19, "ωB97M-V": 0.21}, "agreement": "The slab's 4 methods with dispersion span 0.21 eV, or 150% of r²SCAN+rVV10's value. RPBE, without dispersion, has the opposite sign to r²SCAN+rVV10."}], "rate_constants": {"about": "log₁₀ of rates in s⁻¹ over one saddle at one site, by harmonic transition-state theory. Each takes its method's energies, and r²SCAN+rVV10's quantum vibrations of the atoms that the zero-point terms cover, with those under 50 cm⁻¹ raised to that. The spread is that of the methods with dispersion. It isn't the whole error, since tunnelling, other paths, anharmonic motion and the other atoms' entropy are left out. None is given where a barrier is too low for the theory, or from a molecule that the method binds by under 3kT. They haven't been checked against measurements, and aren't rates of growth or etching.", "tables": [{"of": "From the gas over the saddle. It's for a free site and an ideal gas at 1 Torr, and holds while adsorbed molecules mostly desorb again. None is given where they would mostly fill the site.", "rates": [{"celsius": 100, "log10_per_second": {"r²SCAN+rVV10": -0.4, "HSE06-D3(BJ)": -1.1, "rev-vdW-DF2": -1.1, "RPBE": -7.2, "ωB97M-V": -2.4}, "spread_in_decades": 2.0}, {"celsius": 200, "log10_per_second": {"r²SCAN+rVV10": 0.2, "HSE06-D3(BJ)": -0.3, "rev-vdW-DF2": -0.4, "RPBE": -5.2, "ωB97M-V": -1.4}, "spread_in_decades": 1.6}, {"celsius": 300, "log10_per_second": {"r²SCAN+rVV10": 0.6, "HSE06-D3(BJ)": 0.2, "rev-vdW-DF2": 0.1, "RPBE": -3.8, "ωB97M-V": -0.7}, "spread_in_decades": 1.3}, {"celsius": 400, "log10_per_second": {"r²SCAN+rVV10": 0.9, "HSE06-D3(BJ)": 0.5, "rev-vdW-DF2": 0.5, "RPBE": -2.9, "ωB97M-V": -0.2}, "spread_in_decades": 1.1}]}, {"of": "From the adsorbed complex over the saddle. The molecule can desorb instead, so this doesn't rank gases by how readily they react.", "rates": [{"celsius": 100, "log10_per_second": {"r²SCAN+rVV10": 1.8, "HSE06-D3(BJ)": 1.2, "rev-vdW-DF2": 2.0, "RPBE": -1.0, "ωB97M-V": 0.9}, "spread_in_decades": 1.1}, {"celsius": 200, "log10_per_second": {"r²SCAN+rVV10": 4.2, "HSE06-D3(BJ)": 3.7, "rev-vdW-DF2": 4.3, "RPBE": 2.0, "ωB97M-V": 3.5}, "spread_in_decades": 0.8}, {"celsius": 300, "log10_per_second": {"r²SCAN+rVV10": 5.8, "HSE06-D3(BJ)": 5.3, "rev-vdW-DF2": 5.9, "RPBE": 3.9, "ωB97M-V": 5.2}, "spread_in_decades": 0.7}, {"celsius": 400, "log10_per_second": {"r²SCAN+rVV10": 6.9, "HSE06-D3(BJ)": 6.5, "rev-vdW-DF2": 7.0, "RPBE": 5.3, "ωB97M-V": 6.4}, "spread_in_decades": 0.6}]}, {"of": "Backwards from the path's end over the saddle. The molecule can desorb instead, so this doesn't rank gases by how readily they react.", "rates": [{"celsius": 100, "log10_per_second": {"r²SCAN+rVV10": 10.5, "HSE06-D3(BJ)": null, "rev-vdW-DF2": null, "RPBE": null, "ωB97M-V": 8.7}}, {"celsius": 200, "log10_per_second": {"r²SCAN+rVV10": null, "HSE06-D3(BJ)": null, "rev-vdW-DF2": null, "RPBE": null, "ωB97M-V": 9.5}}, {"celsius": 300, "log10_per_second": {"r²SCAN+rVV10": null, "HSE06-D3(BJ)": null, "rev-vdW-DF2": null, "RPBE": null, "ωB97M-V": 10.1}}, {"celsius": 400, "log10_per_second": {"r²SCAN+rVV10": null, "HSE06-D3(BJ)": null, "rev-vdW-DF2": null, "RPBE": null, "ωB97M-V": 10.5}}]}]}, "states": {"about": "All of these are r²SCAN+rVV10's, unless a key names another method. An atom's number is its place in the cell, and a bonded neighbour is any atom within about 1.3 times the sum of the covalent radii, which at a saddle can be a mere contact. Energies count from the surface before the step, with any arriving gas far away. An imaginary wavenumber is from DFT's curvature along a direction that the optimiser's model gave, so its size is a lower limit. Stiff vibrations are the harmonic ones above 1300 cm⁻¹, of the atoms around the reacting bonds alone. A slab's gap and edges are those of the whole thin slab at its k-points, surface states and underside included, so they aren't the material's own. Where a molecule has no bound empty level, its LUMO is a state of its box. The dipole is the whole cell's, and is positive where its positive end is on top.", "in_order": [{"state": "the surface before the step", "is": "a minimum", "lengths_Å": {"Hf159–N186": 2.12}, "bonded_neighbours_Å": {"Hf159": "N174 2.06, N162 2.06, N134 2.11, N186 2.12, N142 2.64", "N186": "C185 1.45, C187 1.46, Hf159 2.12"}, "bader_charges_e": {"Hf159": 2.48, "N186": -1.26}, "gap_eV": {"r²SCAN+rVV10": 3.35, "HSE06-D3(BJ)": 3.91}, "band_edges_from_the_vacuum_eV": {"r²SCAN+rVV10": {"highest_filled": -4.3, "lowest_empty": -0.94}, "HSE06-D3(BJ)": {"highest_filled": -4.88, "lowest_empty": -0.97}}, "dipole_e_Å": 0.33}, {"state": "the arriving gas", "is": "a molecule of NH₃", "lengths_Å": {"N196–H197": 1.01}, "stiff_vibrations_per_cm": [1669, 1671, 3472, 3592, 3593], "bonded_neighbours_Å": {"N196": "H198 1.01, H197 1.01, H199 1.01", "H197": "N196 1.01"}, "bader_charges_e": {"N196": -1.05, "H197": 0.35}, "homo_lumo_gap_eV": {"r²SCAN+rVV10": 6.23, "HSE06-D3(BJ)": 6.76}}, {"state": "the adsorbed complex", "is": "a minimum off the path, the lowest that was found with the gas whole, which may lie at another site", "energy_eV": -0.7, "lengths_Å": {"N196–H197": 1.03, "N196–Hf159": 2.46, "H198–Hf159": 2.9}, "bonded_neighbours_Å": {"Hf159": "N162 2.06, N174 2.07, N186 2.08, N134 2.09, N196 2.46", "N196": "H198 1.02, H199 1.02, H197 1.03, Hf159 2.46", "H197": "N196 1.03", "H198": "N196 1.02"}, "bader_charges_e": {"Hf159": 2.48, "N196": -1.17, "H197": 0.42, "H198": 0.36, "sum over the atoms from the gas": 0.01}, "gap_eV": {"r²SCAN+rVV10": 3.52, "HSE06-D3(BJ)": 4.06}, "dipole_e_Å": 0.48, "other_bonds_since_the_reactants": "N142–Hf159 parted"}, {"state": "the path's start", "is": "a minimum", "energy_eV": -0.44, "lengths_Å": {"H197–N186": 2.75, "Hf159–N196": 2.45, "N196–H197": 1.01, "Hf159–N186": 2.11}, "other_bonds_since_the_reactants": "N142–Hf159 parted"}, {"state": "the saddle", "is": "a saddle", "energy_eV": 0.26, "lengths_Å": {"H197–N186": 1.3, "Hf159–N196": 2.29, "N196–H197": 1.3, "Hf159–N186": 2.34}, "angles_deg": {"N196–H197–N186": 148, "Hf159–N186–H197": 72, "H197–N196–Hf159": 74, "N186–Hf159–N196": 65}, "imaginary_wavenumber_per_cm": 1174, "bonded_neighbours_Å": {"Hf159": "N162 2.02, N134 2.06, N174 2.10, N196 2.29, N186 2.34, H197 2.30", "N186": "H197 1.30, C187 1.46, C185 1.46, Hf159 2.34", "N196": "H199 1.01, H198 1.01, H197 1.30, Hf159 2.29", "H197": "N186 1.30, N196 1.30, Hf159 2.30"}, "bader_charges_e": {"Hf159": 2.49, "N186": -1.23, "N196": -1.32, "H197": 0.48}, "gap_eV": {"r²SCAN+rVV10": 3.69, "HSE06-D3(BJ)": 4.21}, "dipole_e_Å": 0.61, "other_bonds_since_the_reactants": "N142–Hf159 parted"}, {"state": "the path's end", "is": "a minimum", "energy_eV": -0.03, "lengths_Å": {"H197–N186": 1.03, "Hf159–N196": 2.13, "N196–H197": 1.99, "Hf159–N186": 2.53}, "bonded_neighbours_Å": {"Hf159": "N162 2.02, N134 2.06, N196 2.13, N174 2.14, N186 2.53", "N186": "H197 1.03, C187 1.47, C185 1.48, Hf159 2.53", "N196": "H199 1.01, H198 1.01, Hf159 2.13", "H197": "N186 1.03"}, "bader_charges_e": {"Hf159": 2.49, "N186": -1.13, "N196": -1.36, "H197": 0.41}, "gap_eV": {"r²SCAN+rVV10": 3.57, "HSE06-D3(BJ)": 4.05}, "dipole_e_Å": 0.78, "other_bonds_since_the_reactants": "N142–Hf159 parted"}, {"state": "the surface after the step", "is": "a minimum", "lengths_Å": {"Hf159–N196": 2.02}, "stiff_vibrations_per_cm": [1525, 1539, 3363, 3442, 3482, 3592, 3601], "bonded_neighbours_Å": {"Hf159": "N162 2.02, N196 2.02, N174 2.06, N134 2.07", "N196": "H199 1.01, H198 1.02, Hf159 2.02"}, "bader_charges_e": {"Hf159": 2.45, "N196": -1.37}, "gap_eV": {"r²SCAN+rVV10": 3.67, "HSE06-D3(BJ)": 4.17}, "band_edges_from_the_vacuum_eV": {"r²SCAN+rVV10": {"highest_filled": -4.36, "lowest_empty": -0.69}, "HSE06-D3(BJ)": {"highest_filled": -4.96, "lowest_empty": -0.79}}, "dipole_e_Å": 0.67, "other_bonds_since_the_reactants": "N142–Hf159 parted"}, {"state": "the leaving gas", "is": "a molecule of C₃H₉N", "lengths_Å": {"H197–N186": 1.01}, "bonded_neighbours_Å": {"N186": "H197 1.01, C187 1.45, C185 1.45", "H197": "N186 1.01"}, "bader_charges_e": {"N186": -1.03, "H197": 0.33}, "homo_lumo_gap_eV": {"r²SCAN+rVV10": 5.15, "HSE06-D3(BJ)": 5.6}}]}, "structures": {"about": "Positions in Å of the reacting groups and the atoms that hold them, with the vacuum along +z. The slab is periodic in its plane, so two bonded atoms may be printed a cell apart. The minima and saddles are r²SCAN+rVV10's.", "the path's start": "N134 1.98 9.09 14.55; Hf159 2.03 9.99 16.44; N162 1.41 8.46 17.68; N174 4.03 9.83 17.04; C184 1.27 14.39 17.30; C185 2.31 13.35 16.87; N186 1.95 11.97 17.15; C187 1.71 11.78 18.57; H188 1.61 15.39 17.00; H189 1.13 14.41 18.38; H190 0.30 14.21 16.83; H191 3.26 13.61 17.39; H192 2.53 13.46 15.81; H193 0.79 12.27 18.93; H194 2.54 12.17 19.19; H195 1.60 10.72 18.82; N196 -0.37 10.48 16.35; H197 -0.57 10.89 17.26; H198 -0.52 11.22 15.66; H199 -1.08 9.78 16.17", "the saddle": "N134 1.97 9.01 14.52; Hf159 1.95 9.77 16.44; N162 1.43 8.24 17.65; N174 3.96 9.88 17.05; C184 0.96 14.24 17.48; C185 2.05 13.21 17.19; N186 1.67 11.84 17.50; C187 1.67 11.58 18.93; H188 1.30 15.24 17.21; H189 0.70 14.26 18.54; H190 0.05 14.03 16.92; H191 2.95 13.49 17.75; H192 2.34 13.28 16.13; H193 1.06 12.31 19.49; H194 2.68 11.59 19.36; H195 1.23 10.60 19.14; N196 -0.20 10.53 16.48; H197 0.50 11.43 17.09; H198 -0.68 10.97 15.70; H199 -0.89 10.02 17.02", "the path's end": "N134 2.00 8.99 14.50; Hf159 1.85 9.80 16.39; N162 1.39 8.27 17.63; N174 3.88 9.97 17.03; C184 1.15 14.54 17.46; C185 2.19 13.46 17.19; N186 1.70 12.09 17.47; C187 1.69 11.78 18.91; H188 1.58 15.52 17.26; H189 0.82 14.53 18.50; H190 0.27 14.42 16.82; H191 3.08 13.64 17.80; H192 2.52 13.50 16.15; H193 1.20 12.56 19.50; H194 2.71 11.64 19.27; H195 1.14 10.84 19.06; N196 -0.18 10.42 16.36; H197 0.72 12.00 17.17; H198 -0.66 11.07 15.74; H199 -0.88 9.96 16.93"}, "run_times": ["search for the lowest product with the learned potential PET-MAD and D3(BJ), 2 runs (199 to 208 atoms): 548 to 1,248 s each on 16 vCPUs (AMD EPYC, Intel Xeon).", "first guesses at the step's saddles with the learned potential PET-MAD and D3(BJ), 2 runs (199 to 208 atoms): 1,026 to 1,468 s each on 16 vCPUs (AMD EPYC).", "relaxations with a learned potential, and not DFT, 3 runs (186 to 199 atoms): 57 to 78 s each on one shared H100.", "checks of the proposed structures with the learned potential PET-MAD and D3(BJ), 3 runs (199 to 208 atoms): 112 to 865 s each on 8 vCPUs (AMD EPYC).", "r²SCAN+rVV10 relaxation in our DFT code, with the learned potential PET-MAD choosing the steps, 16 runs (159 to 199 atoms): 34 to 180 s each on 16 vCPUs (AMD EPYC, Intel Xeon).", "r²SCAN+rVV10 single point in our DFT code, with a search for lower electronic states, 19 runs (159 to 199 atoms): 48 to 151 s each on 16 vCPUs (AMD EPYC).", "r²SCAN+rVV10 relaxation of a molecule in our DFT code, with the learned potential PET-MAD choosing the steps (49 atoms): 59 s on 16 vCPUs (AMD EPYC).", "r²SCAN+rVV10 single point of a molecule in our DFT code, with a search for lower electronic states (49 atoms): 69 s on 16 vCPUs (AMD EPYC).", "search for the step's paths with the learned potential PET-MAD and D3(BJ) (199 atoms): 10,196 s on 16 vCPUs (Intel Xeon).", "searches for saddles and their ends with a learned potential, and not DFT, 3 runs (199 atoms): 18 to 991 s each on one shared H100.", "turning groups about their bonds, with no energies: 4 s on 4 vCPUs (AMD EPYC).", "r²SCAN+rVV10 relaxation of a molecule in our DFT code, with the learned potential PET-MAD choosing the steps, 3 runs (4 to 13 atoms): 14 to 37 s each on 8 vCPUs (AMD EPYC).", "r²SCAN+rVV10 single point of a molecule in our DFT code, with a search for lower electronic states, 3 runs (4 to 13 atoms): 14 to 26 s each on 8 vCPUs (AMD EPYC).", "r²SCAN+rVV10 search for saddles and their ends in our DFT code, with the learned potential PET-MAD choosing the steps (199 atoms): 2,438 s on 16 vCPUs (Intel Xeon).", "rev-vdW-DF2 single point in our DFT code, with a search for lower electronic states, 2 runs (186 to 195 atoms): 74 to 91 s each on 16 vCPUs (AMD EPYC).", "RPBE single point in our DFT code, with a search for lower electronic states, 2 runs (186 to 195 atoms): 44 to 52 s each on 16 vCPUs (AMD EPYC).", "HSE06-D3(BJ) single point in our DFT code, with a search for lower electronic states, 2 runs (186 to 195 atoms): 17 to 18 s each on one H100.", "ωB97M-V single point in our DFT code, with a search for lower electronic states, 2 runs (186 to 195 atoms): 30 to 44 s each on one H200.", "rev-vdW-DF2 single point of a molecule in our DFT code, with a search for lower electronic states, 2 runs (4 to 13 atoms): 11 to 17 s each on 8 vCPUs (AMD EPYC).", "RPBE single point of a molecule in our DFT code, with a search for lower electronic states, 2 runs (4 to 13 atoms): 7 to 13 s each on 8 vCPUs (AMD EPYC).", "HSE06-D3(BJ) single point of a molecule in our DFT code, with a search for lower electronic states, 2 runs (4 to 13 atoms): 15 to 25 s each on 8 vCPUs (AMD EPYC).", "ωB97M-V single point of a molecule in our DFT code, with a search for lower electronic states, 2 runs (4 to 13 atoms): 38 to 60 s each on 8 vCPUs (AMD EPYC).", "rev-vdW-DF2 single points on 4 structures in our DFT code, with a search for lower electronic states (199 atoms): 239 s on 16 vCPUs (AMD EPYC).", "RPBE single points on 4 structures in our DFT code, with a search for lower electronic states (199 atoms): 184 s on 16 vCPUs (AMD EPYC).", "HSE06-D3(BJ) single points on 4 structures in our DFT code, with a search for lower electronic states (199 atoms): 51 s on one H200.", "ωB97M-V single points on 4 structures in our DFT code, with a search for lower electronic states (199 atoms): 114 s on one H100.", "r²SCAN+rVV10 force constants by finite differences in our DFT code, 5 runs (186 to 199 atoms): 573 to 1,443 s each on 16 vCPUs (AMD EPYC).", "r²SCAN+rVV10 force constants by finite differences in our DFT code, 2 runs (4 to 13 atoms): 47 to 180 s each on 8 vCPUs (AMD EPYC)."]}